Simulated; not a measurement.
{"formula": "Tl3MoF6", "space_group": "R-3m", "property": "relaxed structure and formation energy", "method": {"name": "r²SCAN+U (U = 2.7 eV on Mo)", "program": "our DFT code", "known_error": "On oxides and halides with a U in our tests, it missed measured formation enthalpies by 0.03 eV per atom and volumes by 1% on average. Its competing phases and elements may have used any of our builds. Put on one zero, their energies agreed within 0.13 meV per atom in nine of ten, but about one magnetic run in fifty ended in another state."}, "notes": ["The values with spin–orbit coupling rest on a further run, with no atom moved and the spins started along c. All the others leave it out. In our tests on six compounds, our DFT code and VASP differed by 0.01 eV per atom on average in the coupling's effect on the formation energy.", "The hull is built from a list of measured and predicted phases of these elements, in the same method. Most of those were relaxed by a learned potential and then loosely by DFT, which in a few left the potential's cell as it was.", "The energies of the metals with a U, and of O₂, F₂ and Cl₂, each have a shift that is fitted to measured formation enthalpies.", "In our tests on fluorides of Cr and Co, the method favoured the metal's higher valence by about 0.2 eV per metal atom, which bears on the energy above the hull.", "A label such as Mo1 counts that element's sites, in the structure's order.", "The formation energy is relative to hcp Tl, Mo's fitted energy and F₂'s fitted energy.", "The gap in r²SCAN+U may be too narrow, but a U on Mo or W can also open a gap in a crystal that is really a metal.", "r²SCAN+U can choose the wrong magnetic order, or give one to a crystal that really has none."], "caution": "Some of these results are doubtful; see the notes after them.", "structure": {"cell": {"a": 9.595, "c": 14.114}, "sites": [["Tl", "18h", 0.1247, 0.8753, 0.2222], ["Mo", "3a", 0, 0, 0], ["Mo", "3b", 0, 0, 0.5], ["F", "18h", 0.0979, 0.9021, 0.9079], ["F", "18h", 0.1043, 0.8957, 0.5793]], "relaxed_in": "r²SCAN+U (U = 2.7 eV on Mo)", "before_relaxation": {"source": "a calculated one from the Alexandria database", "space_group": "R-3m", "cell": {"a": 10.421, "c": 13.687}, "sites": [["Tl", "18h", 0.1293, 0.8707, 0.2145], ["Mo", "3a", 0, 0, 0], ["Mo", "3b", 0, 0, 0.5], ["F", "18h", 0.0919, 0.9081, 0.9036], ["F", "18h", 0.0973, 0.9027, 0.5851]]}}, "values": {"formation_energy_eV_per_atom": -2.261, "energy_above_hull_meV_per_atom": 41, "band_gap_eV": 1.93, "gap_is_direct": false, "least_direct_gap_eV": 2.01, "density_g_per_cm3": 7.29, "volume_Å3_per_atom": 18.76, "magnetic_order": "ferromagnetic", "kind_of_order_is_decided_in_this_method": false, "net_moment_μB_per_formula_unit": 3.0, "formation_energy_with_spin_orbit_eV_per_atom": -2.205, "band_gap_with_spin_orbit_eV": 1.8, "dimensions_of_bonding": 3, "is_polar": false, "nearest_neighbours_Å": {"Mo–F": 2.06, "Tl–F": 2.57}, "neighbours": {"Tl": "5 F (1 at 2.57, 2 at 2.63 and 2 at 3.02 Å) [4 more F at 3.40 Å]", "Mo1": "6 F at 2.08 Å [MoF₆ octahedron, angles 85 to 95°]", "Mo2": "6 F at 2.06 Å [MoF₆ octahedron, angles 87 to 93°]", "F1": "1 Mo at 2.08 Å and 2 Tl at 2.63 Å", "F2": "1 Mo at 2.06 Å and 3 Tl (1 at 2.57 and 2 at 3.02 Å)"}, "shortest_distances_of_other_pairs_Å": {"Tl–Tl": 3.43, "Tl–Mo": 3.55}, "lowest_mixture_of_other_formulas": [{"formula": "Tl2MoF5", "space_group": "C2/c", "share_of_atoms": 0.8, "formation_energy_eV_per_atom": -2.404, "structure_is_from": "Alexandria"}, {"formula": "TlF", "space_group": "Pbcm", "share_of_atoms": 0.2, "formation_energy_eV_per_atom": -1.893, "structure_is_from": "the Materials Project"}], "energy_above_that_mixture_meV_per_atom": 41}, "notes_on_the_results": {"notes": ["DFT reaches this structure both by itself and after a learned potential has taken the relaxation's first steps. No distortion of lower symmetry was looked for, except any that an order of spins or orbitals brings, so the crystal may be unstable against one.", "The lowest orders that were compared lie within 1 meV per magnetic atom of each other, so in this method the crystal would order only below about 10 K, if at all, unless other pairs of spins couple more strongly.", "Through its 5 F, Tl shares a face with 1 Mo, edges with 2 Tl and 1 Mo, and corners with 4 Tl (Tl–F–Tl 86 to 167°). Through its 6 F, Mo1 shares edges with 6 Tl. Through its 6 F, Mo2 shares faces with 6 Tl.", "Another structure of this formula, one built by analogy with a form of Tl₃CrF₆, in space group Fm-3m, lies 5 meV per atom above the crystal, which counts as a tie, and its volume is about 6% larger.", "The magnetic order is undecided, since the lowest states are too close to rank with confidence.", "Occupations of the d shells' natural orbitals, out of 1 for each spin, with U = 2.7 eV on Mo: Mo1, majority 0.99 × 3, 0.23 × 2 and minority 0.20 × 2, 0.09, 0.08 × 2; Mo2, majority 0.99 × 3, 0.24 × 2 and minority 0.21 × 2, 0.09 × 3.", "The band gap is indirect, from a point near k = (0, 0, 0.86) to the zone-boundary point k = (0, 0, 1.5). At their nearest, the two edges' k-points lie 0.29 Å⁻¹ apart. Both edges of the gap belong to the majority spin. The least direct gap within one spin lies at the zone-boundary point k = (0, 0, 1.5). Here k is in the reciprocal axes of the conventional cell."]}, "run_times": {"relaxation_and_ground_state": ["The learned potential PET-MAD, first guess at the structure, which DFT may not use (20 atoms): 13 s on 4 vCPUs (Intel Xeon).", "Our DFT code, r²SCAN+U single point, 10 runs (spin-polarised): from 16 s (20 atoms, 32 k-points) to 56 s (20 atoms, 4×4×4 k-mesh, light settings) on 4 vCPUs (Intel Xeon), summing to 6.0 min.", "Our DFT code, r²SCAN+U single point, 6 runs (spin-polarised, light settings): from 13 s (40 atoms, 8 k-points) to 43 s (40 atoms, 32 k-points) on 16 vCPUs (Intel Xeon), summing to 2.7 min.", "Our DFT code, r²SCAN+U search for the lowest filling of the orbitals (20 atoms, 9 k-points, spin-polarised, light settings): 79 s on 4 vCPUs (Intel Xeon).", "Our DFT code, r²SCAN+U relaxation, 10 runs (spin-polarised): from 9 s (20 atoms, 3×3×3 k-mesh, 2 steps) to 88 s (40 atoms, 12 k-points, 8 steps) on 16 vCPUs, summing to 5.9 min.", "Our DFT code, r²SCAN+U single point (20 atoms, 3×3×3 k-mesh, light settings): 2.4 min on 4 vCPUs (Intel Xeon).", "Our DFT code, r²SCAN+U single point with band energies, 4 runs (20 atoms, spin-polarised): from 11 s (128 k-points, bands at 43 k-points) to 30 s (128 k-points, bands at 18 k-points) on 16 vCPUs, summing to 76 s.", "Our DFT code, r²SCAN+U+SOC single point with band energies, 2 runs (20 atoms, 3×3×3 k-mesh): 33 s (bands at 14 k-points) and 51 s (with a search for the band edges over many further k-points) on 16 vCPUs (Intel Xeon).", "Together these used 3.7 vCPU-hours."]}}